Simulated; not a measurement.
{"formula": "CuAtO3(OH)", "space_group": "Pnma", "property": "magnetic ground state among collinear orders", "method": {"name": "r²SCAN+U (U = 3 eV on Cu)", "program": "dft", "known_error": "It can choose the wrong order, or give one to a crystal that really has none, and on three antiferromagnets of divalent Cu in our tests, r²SCAN with a U made the strongest coupling 1.3 to 1.9 times the measured one."}, "notes": ["The moments are spins alone, and a site's is that within a sphere whose radius is about 0.4 of its atom's shortest bond.", "A label such as O3 counts that element's sites, in the structure's order.", "The values with spin–orbit coupling rest on a further run, with no atom moved and the spins started along c. All the others leave it out.", "Nearly all the compounds of At from which the hull is built are copies of like elements' compounds, so a missing competing phase is likelier than usual.", "Spin–orbit coupling, left out unless a result names it, is strong in At. In our r²SCAN tests it raised four astatides' formation energies by 0.2 eV per At atom, lowered KAtF₄'s by as much, and narrowed the astatides' gaps by up to 0.9 eV.", "In our tests on ten oxides and oxychlorides of divalent Cu, the gap in r²SCAN with a U missed measured ones by 0.4 eV on average, and was from 1.0 too narrow to 0.4 too wide.", "With spin–orbit coupling a gap in r²SCAN+U is usually too narrow, so it needn't be nearer the real one than the gap without."], "caution": "Some of these results are doubtful; see the notes after them.", "structure": {"cell": {"a": 11.003, "b": 6.579, "c": 4.594}, "sites": [["Cu", "4a", 0, 0, 0], ["At", "4c", 0.2518, 0.25, 0.0533], ["O", "4c", 0.0363, 0.25, 0.2129], ["O", "4c", 0.3955, 0.25, 0.8142], ["O", "8d", 0.1624, 0.0381, 0.8164], ["H", "4c", 0.5057, 0.25, 0.0851]], "relaxed_in": "r²SCAN+U (U = 3 eV on Cu)", "starting_structure": "a guess, made by putting other elements into another crystal's structure, with its cell estimated from like compounds, by learned potentials and a fit to DFT's volumes"}, "values": {"magnetic_order": "antiferromagnetic", "kind_of_order_is_decided_in_this_method": true, "net_moment_μB_per_formula_unit": 0.0, "site_moments_μB": {"Cu": [0.72, -0.72], "O3": [0.06, -0.06]}, "with_spin_orbit": {"sizes_of_spin_moments_μB": {"Cu": 0.71}}, "without_it_on_the_same_k_points": {"sizes_of_spin_moments_μB": {"Cu": 0.72}}, "list_of_orders": [{"order": "the ground state's order (spins opposed in all of the Cu–Cu pairs at 3.29 Å, none at 4.59 Å and all at 5.96 Å)", "energy_meV_per_magnetic_atom": -5.1}, {"order": "spins opposed in all of the Cu–Cu pairs at 3.29 Å, none at 4.59 Å and half at 5.96 Å", "energy_meV_per_magnetic_atom": -4.9}, {"order": "spins opposed in all of the Cu–Cu pairs at 3.29 Å, all at 4.59 Å and half at 5.96 Å", "energy_meV_per_magnetic_atom": -4.9}, {"order": "spins opposed in all of the Cu–Cu pairs at 3.29 Å, none at 4.59 Å and none at 5.96 Å", "energy_meV_per_magnetic_atom": -4.8}, {"order": "parallel spins", "energy_meV_per_magnetic_atom": 0}]}, "ground_state": {"method": "r²SCAN+U", "program": "dft", "energy_above_hull_meV_per_atom": 0}, "notes_on_the_results": {"notes": ["By their coarse meshes of k-points, the list's energies can be several meV off.", "Spins are opposed in all of the Cu–Cu pairs at 3.29 Å and in none at 4.59 Å. The spins form alternating (110) layers, 2.8 Å apart.", "This is the lowest state found from 16 collinear starts. The list's distances and energies, per Cu, are from rougher runs with fewer k-points, on the structure relaxed from parallel spins. With the full k-points, and relaxed only where that promised a gain, this state lies 5.0 meV per Cu below parallel spins. Relaxing this order promised next to no gain, so its structure is the one to which the parallel start relaxed. The list leaves out further states, from −2.4 up.", "The electrons with a U may settle in several states, and this is the lowest that a search found in this cell.", "The ground state's band edges weren't searched for again with spin–orbit coupling, so its gap with that may be too wide."]}}